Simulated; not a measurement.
{"formula": "MnO", "space_group": "R-3m", "property": "the elastic constants, and the bulk, shear and Young's moduli", "method": {"name": "small strains, starting from the crystal as relaxed in optB88-vdW", "program": "VASP 6.6.1", "run_in": "optB88-vdW", "as_run": ["VASP strained the relaxed crystal, in optB88-vdW."], "by_quantity": ["elastic constant C₁₁, elastic constant C₁₂, elastic constant C₁₃, elastic constant C₃₃, elastic constant C₄₄, elastic constant C₆₆: optB88-vdW; in the listed cell's axes, as a mean over any domains of the calculated R-3m structure"], "in_general": "The cell is strained slightly along each independent direction, its atoms are relaxed, and the elastic constants are read from the stresses, in the ground state's own method and magnetic order. The moduli are Hill's means for a dense polycrystal at 0 K. They say how a perfect crystal gives at first, and nothing of when it yields or breaks. Our DFT code, VASP or ABINIT gives the forces and stresses, and our own scripts fit the constants to them. Outside our DFT code they also relax the atoms, and they correct VASP's stress for its cutoff."}, "notes": ["VASP strained the relaxed crystal, in optB88-vdW."], "values": {"bulk_modulus_in_GPa": 154, "shear_modulus_in_GPa": 50, "Young's_modulus_in_GPa": 134}, "structure": {"cell": {"a": 3.169, "c": 7.419}, "sites": [["Mn", "3a", 0, 0, 0], ["O", "3b", 0, 0, 0.5]], "relaxed_in": "optB88-vdW", "starting_structure": "a measured one from the Crystallography Open Database"}, "notes_on_the_results": {"notes": ["Elastic constants in GPa (atoms relaxed under strains of about 1%, x along a and y in the plane of a and b): C₁₁ = 252, C₁₂ = 133, C₁₃ = 108, C₃₃ = 201, C₄₄ = 39.6, C₁₄ = 9.9.", "A polycrystal, by Hill's mean: bulk modulus 154 GPa, shear modulus 49.6 GPa, Young's modulus 134 GPa, Poisson's ratio 0.35."]}, "run_times": {"this_calculation": ["The learned potential PET-OMat, finite-difference Hessian to precondition DFT's relaxation, 5 runs (4 atoms): 2 to 3 s each on 4 vCPUs (AMD EPYC), summing to 11 s.", "VASP, optB88-vdW relaxation in a fixed cell for the elastic constants, 5 runs (4 atoms, 500 k-points, spin-polarised, 1 step): 48 to 92 s each on 16 vCPUs (AMD EPYC), summing to 5.5 min.", "Together these used 88 vCPU-minutes."]}}